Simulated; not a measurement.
{"formula": "CaGa2S4", "space_group": "Fddd", "property": "surface energy and band edges", "of": {"face": "(0 1 0)", "terminations": ["S, with 2 Ca at 0.62 Å beneath it as cut", "S, with Ga at 0.54 Å beneath it as cut"]}, "method": {"name": "r²SCAN on a slab, with HSE06 for the band edges that are marked so", "program": "dft", "known_error": "In our tests on ten faces, ionisation energies were on average 0.4 eV off in HSE06 and 0.8 in r²SCAN, and up to 1.1 and 1.7 too low (MgO), and seven faces' affinities 0.3 and 0.4 eV off on average, and up to 0.9 and 1.2; the surface energy is untested."}, "notes": ["The band edges are the crystal's own, and leave out the face's states in the gap, which either side may hold.", "The cut breaks 9.8 Ca–S (3.00 to 3.07 Å) and 3.3 Ga–S (2.25 to 2.30 Å) bonds per nm², for the two new faces together.", "The slab's two sides differ, so its energy and stress are their means, and any pair of numbers is in the order of the terminations.", "The slab is bare and stoichiometric. A learned potential (PET-OMat) chose its cut and starting positions, from which r²SCAN relaxed it, with its middle held. A reconstruction may have been missed.", "The remaining notes are on the crystal's structure and ground state.", "The gap in r²SCAN is typically 20 to 30% too narrow, by our tests."], "structure": {"origin_choice": 2, "cell": {"a": 12.15, "b": 20.129, "c": 20.23}, "sites": [["Ca", "8a", 0.125, 0.125, 0.125], ["Ca", "8b", 0.125, 0.125, 0.625], ["Ca", "16g", 0.125, 0.125, 0.3728], ["Ga", "32h", 0.0861, 0.3043, 0.2498], ["Ga", "32h", 0.1243, 0.2617, 0.7507], ["S", "32h", 0.0008, 0.3439, 0.4986], ["S", "32h", 0.0015, 0.2502, 0.6653], ["S", "32h", 0.0014, 0.0002, 0.9147], ["S", "32h", 0.0158, 0.0814, 0.7512]], "relaxed_in": "r²SCAN", "starting_structure": "a calculated one from the Materials Project", "slab": {"atoms": 168, "thickness_A": 30.2, "surface_cell": {"a": 11.8, "b": 11.8, "gamma": 118.0}}}, "values": {"mean_surface_energy_J_per_m2": 0.6, "ionisation_energy_eV": [5.84, 6.84], "electron_affinity_eV": [2.62, 3.62], "ionisation_energy_hse06_eV": [6.23, 7.22], "electron_affinity_hse06_eV": [2.28, 3.27], "filled_surface_states_above_valence_top_eV": 0.41, "empty_surface_states_below_conduction_bottom_eV": 0.14, "mean_tensile_surface_stress_averaged_over_directions_N_per_m": 0.0, "outer_atoms_move_out_from_slab_middle_A": [{"S": 0.08}, {"S": 0.17}]}, "ground_state": {"method": "r²SCAN", "program": "dft", "energy_above_hull_meV_per_atom": 0, "magnetic_order": "none"}, "run_times": {"this_property": ["The learned potential PET-OMat, first guess at the structure, which DFT may not use (56 atoms): 8 s on 4 vCPUs (AMD EPYC).", "The learned potential PET-OMat, screening and relaxations of candidate slabs, 4 runs: from 68 s (at most 128 atoms, 1 face) to 7.1 min (at most 200 atoms, 4 faces) on 16 vCPUs (AMD EPYC), summing to 16 min.", "r²SCAN single point, 26 runs: from 14 s (56 atoms, 12 k-points) to 22 min (168 atoms, 25 k-points, cell with vacuum) on 16 vCPUs, summing to 69 min.", "r²SCAN relaxation in a fixed cell, 10 runs (4 k-points, cell with vacuum): from 1.9 min (112 atoms, 5 steps) to 6.4 min (168 atoms, 5 steps) on 16 vCPUs (Intel Xeon), summing to 34 min.", "r²SCAN single point with band energies, 6 runs: from 16 s (56 atoms, 9 k-points, bands at 1 k-point) to 15 min (168 atoms, 4 k-points, bands at 14 k-points, cell with vacuum) on 16 vCPUs (Intel Xeon), summing to 61 min.", "r²SCAN single point with band energies (56 atoms, 4 k-points, bands at 1 k-point): 35 s on 4 vCPUs (Intel Xeon).", "HSE06 single point with band energies (56 atoms, 4 k-points, bands at 4 k-points): 89 s on 32 vCPUs (Intel Xeon).", "HSE06 single point, 5 runs (112 atoms, cell with vacuum): from 5.4 min (1 k-point) to 16 min (4 k-points) on 16 vCPUs, summing to 59 min.", "Together these used 65 vCPU-hours.", "These runs were for 6 cuts of its faces together."]}}